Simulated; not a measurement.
{"formula": "RbGaCr2O8", "space_group": "C2/m", "property": "point defect", "of": {"defect": "O vacancy", "site_is_one_of": [["O", "4i", 0.2278, 0, 0.5518], ["O", "4i", 0.3231, 0, 0.8794], ["O", "8j", 0.0159, 0.2491, 0.327]]}, "method": {"name": "DD-RSH-CAM supercell at one k-point, with the atoms held where r²SCAN left them after a search in PBEsol, and corrected for its size", "program": "VASP 6.6.1, with our DFT code for the band gap and the permittivities, and pydefect 0.10.1 for the correction", "known_error": "Seven anion vacancies' levels were 0.2 eV from measured ones on average."}, "notes": ["Charges from +2 to 0 were calculated, in a supercell of 48 atoms whose images lie 9.7 Å apart. There, at one mean-value k-point, away from Γ, VASP relaxed ten defect structures with PBEsol, and then, with r²SCAN, the best at each charge that the defect held. A relaxation stops, often at its first step in the second functional, once it is predicted to gain under 4 meV more in the first or 8 meV in the second, and that gain is counted. One that runs out of steps may have up to 50 meV left. The size correction (after Kumagai and Oba) uses a static permittivity of 5.4 to 9.1 by axis.", "VASP then ran DD-RSH-CAM on three of the defect's structures and on the perfect cell, with the atoms held. Those are the states that were stable in r²SCAN or might become so, and the hybrid hasn't tested any other charge. The valence-band top is the perfect cell's highest level, moved by r²SCAN's step from its k-point to the true top, and the gap of 5.9 eV is DD-RSH-CAM's by our DFT code. DD-RSH-CAM's share of exact exchange falls from 100% at short range to 31% at long range, which is the inverse of the crystal's electronic permittivity, and is half way between at 0.4 Å. Where a band edge is made of d levels whose shell isn't full, DD-RSH-CAM's gap can be far too wide: by 1 to 3 eV in the monoxides from MnO to NiO (Liu et al., 2020, J. Phys.: Condens. Matter 32, 015502). In our tests it is 0.7 eV too wide in TiO₂, whose shell is empty, and in LiCoO₂, whose cobalt has no moment, it is 6.5 eV where HSE06 gives 4.2.", "Only the nearest neighbours are listed, so longer bonds may be left out.", "The remaining notes are on the crystal's structure and ground state.", "In a chromate or an alkali metal's vanadate, the gap in r²SCAN can be too wide, as four were by 15 to 23% in our tests."], "caution": "Some of these results are doubtful; see the notes after them.", "values": {"host_band_gap_eV": 5.86, "stable_charges": null, "transition_levels": [{"charges": "+2/+1", "above_valence_band_eV": null, "below_conduction_band_eV": null}, {"charges": "+1/0", "above_valence_band_eV": null, "below_conduction_band_eV": null}]}, "structure": {"cell": {"a": 8.59, "b": 5.442, "c": 8.035, "beta": 95.94}, "sites": [["Rb", "2a", 0, 0, 0], ["Ga", "2c", 0, 0, 0.5], ["Cr", "4i", 0.3771, 0, 0.695], ["O", "4i", 0.2278, 0, 0.5518], ["O", "4i", 0.3231, 0, 0.8794], ["O", "8j", 0.0159, 0.2491, 0.327]], "relaxed_in": "r²SCAN", "starting_structure": "a calculated one from the Materials Cloud three-dimensional crystals database, as copied in the data set Massive Atomic Diversity"}, "ground_state": {"method": "r²SCAN", "program": "our DFT code", "energy_above_hull_meV_per_atom": 0, "magnetic_order": "none"}, "notes_on_the_results": {"notes": ["As the Fermi level rises through the gap, the defect's charge seems to go from +2 to +1, then 0. (+2/+1) isn't settled, and came out 1.79 eV above the valence-band top and 4.07 eV below the conduction-band bottom. (+1/0) isn't settled: at a charge of 0, a further electron may well be held like the one before it, but this method can't show by how much. It isn't known whether the defect can turn negative.", "Counting from the valence-band top, the study from r²SCAN's energies, in HSE06's gap of 3.8 eV, has (+2/+1) at 1.85 eV; (+1/0) at 3.54 eV. That puts (+2/+1) 1.91 eV and (+1/0) 0.22 eV below HSE06's conduction-band bottom.", "At a charge of +2, one O atom nearby moves 1.3 Å, to lie between two empty sites, and then has 1 Cr at 1.57 Å, while 2 other O atoms move 1.0 to 1.3 Å towards the site. At a charge of +1, with one unpaired electron and 57% of the atoms' spin on two Cr, one O atom nearby moves 1.3 Å, to lie between two empty sites, and then has 1 Cr at 1.58 Å, while 2 other O atoms move 1.0 to 1.3 Å towards the site.", "At a charge of +1, DD-RSH-CAM leaves a force of 3.0 eV/Å, net of any in the perfect cell, on an atom, so that state might gain up to some tenths of an eV by relaxing.", "It didn't settle on every site, so a lower one may have been missed. At a charge of +1 the host's own atoms have taken moments in the hybrid, which the runs without spin lack. That can make it far too stable, so these levels and energies can't be trusted.", "These further numbers aren't settled. By DD-RSH-CAM's own states, at +2, +1 and 0, (+1/0) lies 0.20 eV inside the conduction band."]}, "run_times": {"this_property": ["Our DFT code, r²SCAN DFPT permittivity and Born charges with their ground state (12 atoms, 96 k-points, further k-points of its own for the field's response): 14 s on 16 vCPUs (AMD EPYC).", "Our DFT code, RPA@r²SCAN dielectric matrix at one q-point with its ground state (12 atoms, 3 k-points, 779 empty bands, 150 eV screening cutoff): 15 s on 16 vCPUs (Intel Xeon).", "Our DFT code, DD-RSH-CAM single point (12 atoms, 63 k-points): 62 s on 16 vCPUs (Intel Xeon).", "Our DFT code, DD-RSH-CAM's screened stand-in single point with band energies (12 atoms, 63 k-points, bands at 5 k-points): 1.7 min on 16 vCPUs (Intel Xeon).", "Our DFT code, r²SCAN single point (12 atoms, 48 k-points): 9 s on 4 vCPUs (Intel Xeon).", "Our DFT code, HSE06 single point with band energies (12 atoms, 63 k-points, bands at 5 k-points): 86 s on 16 vCPUs (AMD EPYC).", "Our DFT code, r²SCAN single point with band energies (12 atoms, 108 k-points, bands at 4 k-points): 12 s on 4 vCPUs (Intel Xeon).", "Our DFT code, r²SCAN DFPT Γ-point phonons, permittivity and Born charges with their ground state (12 atoms, 96 k-points, further k-points of its own for the field's response): 29 s on 16 vCPUs (AMD EPYC).", "pydefect, finite-size charge corrections, 10 runs: 1 to 3 s each on 4 vCPUs, summing to 18 s.", "Its runs, timed or not, include those on the perfect crystal, and the semilocal search for the defect's structures."]}}